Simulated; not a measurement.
{"formula": "Mg6ZnGa", "space_group": "Amm2", "property": "plasma frequency and Fermi velocity", "method": {"name": "r²SCAN", "program": "The DFT code and BoltzTraP2 26.3.1", "known_error": "In our tests on 28 metals, its plasma frequencies missed the measured ones by 13% in the median and were mostly too high, most of all in the magnets Fe and FeSn, at 1.7 and 2.6 times the measured."}, "notes": ["BoltzTraP2 interpolated the bands from 10735 irreducible k-points. The sums over the Fermi surface are at 300 K, without spin–orbit coupling. The plasma frequency is Drude's, unscreened. All electrons are taken to have one mean free path λ, which isn't calculated. Correlations that make electrons heavier are left out."], "structure": {"cell": {"a": 4.899, "b": 6.262, "c": 10.515}, "sites": [["Mg", "2a", 0, 0, 0.0005], ["Mg", "2a", 0, 0, 0.5], ["Mg", "4d", 0, 0.2483, 0.2436], ["Mg", "4e", 0.5, 0.2501, 0.4166], ["Zn", "2b", 0.5, 0, 0.1649], ["Ga", "2b", 0.5, 0, 0.6657]], "relaxed_in": "r²SCAN", "starting_structure": "a calculated one from the Alexandria database"}, "values": {"plasma_frequency_eV": 6.34, "rms_fermi_velocity_1e5_m_per_s": 9.68, "resistivity_times_mean_free_path_1e-16_ohm_m2": 12.5, "lowest_plasma_frequency_eV": 6.28, "highest_plasma_frequency_eV": 6.41, "resistivity_times_mean_free_path_along_best_axis_1e-16_ohm_m2": 11.8, "resistivity_times_mean_free_path_along_worst_axis_1e-16_ohm_m2": 12.9}, "ground_state": {"method": "r²SCAN", "program": "dft", "energy_above_hull_meV_per_atom": 73, "magnetic_order": "none"}, "notes_on_the_results": {"notes": ["The plasma frequency is 6.41 eV along a, 6.34 along b and 6.28 along c, with a root mean square of 6.34. On their own k-mesh, these sums have 0.33 states per eV and atom at the Fermi level.", "The resistivity times λ is 11.8 × 10⁻¹⁶ Ω m² along a, 12.8 along c and 12.9 along b, with a harmonic mean of 12.5."]}, "run_times": {"this_property": ["r²SCAN single point with band energies (8 atoms, 256 k-points, bands at 92 k-points): 23 s on 4 vCPUs (AMD EPYC).", "r²SCAN single point with band energies, 15 runs (8 atoms, 256 k-points): from 12 s (bands at 218 k-points) to 42 s (bands at 2,024 k-points) on 16 vCPUs (AMD EPYC), summing to 6.5 min.", "BoltzTraP2, band interpolation and Boltzmann transport, 4 runs (8 atoms, 8 bands): from 12 s (218 irreducible k-points) to 21 s (1,412 irreducible k-points) on 4 vCPUs (AMD EPYC), summing to 60 s.", "BoltzTraP2, band interpolation and Boltzmann transport, 2 runs (8 atoms, 8 bands): 69 s (4,048 irreducible k-points) and 6.6 min (10,735 irreducible k-points) on 32 vCPUs.", "Together these used 5.9 vCPU-hours."]}}